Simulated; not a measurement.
{"formula": "ZrMn6Al6", "space_group": "Imm2", "property": "magnetic ground state among collinear orders", "method": {"name": "r²SCAN", "program": "dft", "known_error": "On metals of V to Ni other than oxides and halides in our tests, it told rightly whether a magnet has a net moment or is an antiferromagnet in 82 of 96, made strong magnets' net moments 14% too large on average, and gave moments to 13 of 22 that have no magnetic order. Its competing phases and elements may have used any of our builds. Put on one zero, their energies agreed within 0.13 meV per atom in nine of ten, but about one magnetic run in fifty ended in another state."}, "notes": ["The moments are spins alone, and a site's is that within a sphere whose radius is about 0.4 of its atom's shortest bond.", "A label such as Mn1 counts that element's sites, in the structure's order.", "Plain r²SCAN's moments in the antiferromagnetic metals that we tested were about right where the measured ones are large, but 1 to 2 μB too high where those are about 2 μB or less. Plain r²SCAN also gives moments, small or large, to many metals that have no magnetic order.", "r²SCAN's large moments on Mn made several metals' volumes over 5% too large in our tests."], "caution": "Some of these results are doubtful; see the notes after them.", "values": {"magnetic_order": "antiferromagnetic", "kind_of_order_is_decided_in_this_method": true, "net_moment_μB_per_formula_unit": 0.0, "site_moments_μB": {"Zr": [0.19, -0.19], "Mn1": [2.96, -2.96], "Mn2": [3.0, -3.0], "Al3": [0.06, -0.06], "Al2": [0.03, -0.03], "Al1": [0.03, -0.03]}, "list_of_orders": [{"order": "the ground state's order (spins opposed in all of the Mn2–Mn2 pairs at 2.55 Å, half of the Mn1–Mn2 pairs at 2.55 Å, none of the Mn2–Mn2 pairs at 4.31 Å and none at 4.39 Å)", "energy_meV_per_magnetic_atom": -71}, {"order": "spins opposed in all of the Mn2–Mn2 pairs at 2.55 Å, half of the Mn1–Mn2 pairs at 2.55 Å, all of the Mn2–Mn2 pairs at 4.31 Å and all at 4.39 Å", "energy_meV_per_magnetic_atom": -47}, {"order": "spins opposed in none of the Mn2–Mn2 pairs at 2.55 Å, half of the Mn1–Mn2 pairs at 2.55 Å, all of the Mn2–Mn2 pairs at 4.31 Å and all at 4.39 Å", "energy_meV_per_magnetic_atom": -29}, {"order": "parallel spins", "energy_meV_per_magnetic_atom": 0}]}, "structure": {"cell": {"a": 8.643, "b": 8.857, "c": 5.069}, "sites": [["Zr", "2a", 0, 0, 0], ["Mn", "4c", 0.2371, 0, 0.4984], ["Mn", "8e", 0.2487, 0.2541, 0.7658], ["Al", "4c", 0.3412, 0, 0.9822], ["Al", "4d", 0, 0.1834, 0.5147], ["Al", "4d", 0, 0.348, 0.0299]], "relaxed_in": "r²SCAN", "starting_structure": "a calculated one from the Materials Project"}, "ground_state": {"method": "r²SCAN", "program": "dft", "energy_above_hull_meV_per_atom": 56}, "notes_on_the_results": {"notes": ["By their coarse meshes of k-points, the list's energies can be several meV off.", "The crystal's relaxation began in space group Immm with 13 atoms in the primitive cell, and didn't keep that symmetry.", "Spins are opposed in all of the Mn1–Mn2 pairs at 2.48 Å and in all of the Mn2–Mn2 pairs at 2.54 Å. The spins form (001) layers 1.2 to 1.4 Å apart, two up and two down.", "This is the lowest state found from 19 collinear starts. The list's distances and energies, per Mn, are from rougher runs with fewer k-points, on the structure relaxed from parallel spins. With the two compared states relaxed and with the full k-points, this state lies 128 meV per Mn below parallel spins. The list leaves out further states, from −28 up."]}}